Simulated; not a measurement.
{"formula": "La2AsTe", "space_group": "P4/mmm", "property": "plasma frequency and Fermi velocity", "method": {"name": "r²SCAN+rVV10", "program": "The DFT code and BoltzTraP2 26.3.1", "known_error": "In our tests on 28 metals, its plasma frequencies missed the measured ones by 13% in the median and were mostly too high, most of all in the magnets Fe and FeSn, at 1.7 and 2.6 times the measured."}, "notes": ["BoltzTraP2 interpolated the bands from 168 irreducible k-points. The sums over the Fermi surface are at 300 K, without spin–orbit coupling. The plasma frequency is Drude's, unscreened. All electrons are taken to have one mean free path λ, which isn't calculated. Correlations that make electrons heavier are left out."], "values": {"plasma_frequency_eV": 3.93, "rms_fermi_velocity_1e5_m_per_s": 7.01, "resistivity_times_mean_free_path_1e-16_ohm_m2": 22.7, "lowest_plasma_frequency_eV": 3.92, "highest_plasma_frequency_eV": 3.97, "resistivity_times_mean_free_path_along_best_axis_1e-16_ohm_m2": 22.6, "resistivity_times_mean_free_path_along_worst_axis_1e-16_ohm_m2": 22.8}, "structure": {"cell": {"a": 4.469, "c": 6.318}, "sites": [["La", "1a", 0, 0, 0], ["La", "1d", 0.5, 0.5, 0.5], ["As", "1b", 0, 0, 0.5], ["Te", "1c", 0.5, 0.5, 0]], "relaxed_in": "r²SCAN+rVV10", "starting_structure": "a calculated one from the Alexandria database"}, "ground_state": {"method": "r²SCAN+rVV10", "program": "dft", "energy_above_hull_meV_per_atom": 74, "magnetic_order": "none"}, "notes_on_the_results": {"notes": ["The plasma frequency is 3.92 eV in the ab plane and 3.97 along c, with a root mean square of 3.93. On their own k-mesh, these sums have 0.38 states per eV and atom at the Fermi level.", "The resistivity times λ is 22.8 × 10⁻¹⁶ Ω m² in the ab plane and 22.6 along c, with a harmonic mean of 22.7.", "The remaining notes are on the crystal's structure and ground state.", "The crystal lies 74 meV per atom above another structure of this formula, one from Alexandria in space group R-3m."]}, "run_times": {"this_property": ["r²SCAN+rVV10 single point with band energies, 2 runs (4 atoms, 392 k-points): 21 s (bands at 72 k-points) and 26 s (bands at 168 k-points) on 4 vCPUs (Intel Xeon).", "r²SCAN+rVV10 single point with band energies (4 atoms, 392 k-points, bands at 320 k-points): 9 s on 16 vCPUs (Intel Xeon).", "BoltzTraP2, band interpolation and Boltzmann transport, 2 runs (4 atoms, 3 bands): 5 s (72 irreducible k-points) and 5 s (168 irreducible k-points) on 4 vCPUs (Intel Xeon).", "Together these used 6.2 vCPU-minutes."]}}